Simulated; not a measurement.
{"formula": "Ba3Mg4In4", "space_group": "Immm", "property": "magnetic moments under pressure", "method": {"name": "r²SCAN, from cells of slightly less and more volume with the shape and atoms relaxed, at 0 K", "program": "dft", "known_error": "In our tests of r²SCAN on three strongly magnetic metals, the net moment's fall with pressure was within 12% of the measured one in two of them, but three times too small in YFe₂, and in 29 crystals whose d ln m/d ln V was 1 or more, another meta-GGA found no magnetic order in half, and typically differed by a factor of two in the rest."}, "caution": "The crystal's structure or ground state is in some doubt; see the notes after the results.", "structure": {"cell": {"a": 5.074, "b": 8.151, "c": 16.967}, "sites": [["Ba", "2a", 0, 0, 0], ["Ba", "4j", 0.5, 0, 0.3705], ["Mg", "8l", 0, 0.3108, 0.3288], ["In", "4h", 0, 0.1813, 0.5], ["In", "4i", 0, 0, 0.2171]], "relaxed_in": "r²SCAN", "starting_structure": "a calculated one from the Alexandria database"}, "values": {"log_moment_slope_with_log_volume": 0.14, "hydrostatic_bulk_modulus_GPa": 31.1}, "ground_state": {"method": "r²SCAN", "program": "dft", "energy_above_hull_meV_per_atom": 36, "magnetic_order": "antiferromagnetic"}, "notes_on_the_results": {"notes": ["With 2% less and more volume (steps of 0.02 in ln V), and the shape and atoms relaxed, in the same magnetic order, the pressure changes by +0.65 and −0.60 GPa, which is a bulk modulus of 31.1 GPa. Each 1% of volume changes a by 0.24%, b by 0.42% and c by 0.33%.", "The integral of the spin density's size, which is 0.13 μB per atom, changes by −0.29% when squeezed and by +0.28% when stretched, so d ln m/d ln V is 0.14.", "The remaining notes are on the crystal's structure and ground state.", "Only some starts reach its moments, and DFT often gives such a metal moments that the real one lacks, so this one's may not be real."]}, "run_times": {"this_property": ["r²SCAN relaxation in a fixed cell, 7 runs (22 atoms, 5×5×5 k-mesh, spin-polarised): from 77 s (1 step) to 3.8 min (4 steps) on 16 vCPUs, summing to 16 min."]}}